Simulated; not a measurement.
{"formula": "NiPtCm2O6", "space_group": "P2_1/c", "property": "magnetic ordering temperature, exchange couplings and magnons", "method": {"name": "r²SCAN+U (U = 2.4 eV on Ni) fit to collinear orders' energies, with a classical Monte Carlo", "program": "The DFT code and UppASD 6.0.2", "known_error": "On oxides and fluorides with a U it was mostly too low, and came within a quarter of the measured ordering temperature for 7 of 9 in our first test but only 1 of 11 in a second, where it gave 0.1 to 2 times the measured one, and it was far too high for a ferromagnetic iodide."}, "notes": ["These values belong to the calculated collinear order, which may well not be the real one, and another order would have others.", "The couplings are from the energies of collinear orders, with the relaxed crystal held. 57 runs were made, in cells of up to 40 atoms. The k-meshes have 18 to 36 points.", "The Curie–Weiss temperature is much rougher than an ordering temperature, and can have the wrong sign where couplings compete.", "With a U the couplings and magnons may still be too strong. Classical spins order too low, which can hide that in the temperature.", "The remaining notes are on the crystal's structure and ground state.", "Nearly all the compounds of Cm from which the hull is built are copies of like elements' compounds, so a missing competing phase is likelier than usual.", "In our tests on oxides, the gap in r²SCAN with a U missed measured ones by 0.5 eV on average, and was about as often too wide as too narrow.", "With spin–orbit coupling a gap in r²SCAN+U is usually too narrow, so it needn't be nearer the real one than the gap without.", "r²SCAN+U can choose the wrong magnetic order, or give one to a crystal that really has none."], "caution": "Some of these results are doubtful; see the notes after them.", "values": {"curie_temperature_K": null}, "structure": {"cell": {"a": 5.411, "b": 5.743, "c": 9.465, "beta": 124.8}, "sites": [["Ni", "2a", 0, 0, 0], ["Pt", "2d", 0.5, 0, 0.5], ["Cm", "4e", 0.2302, 0.0684, 0.7494], ["O", "4e", 0.143, 0.1959, 0.4478], ["O", "4e", 0.2577, 0.7014, 0.4464], ["O", "4e", 0.3566, 0.0325, 0.2512]], "relaxed_in": "r²SCAN+U (U = 2.4 eV on Ni)", "starting_structure": "a guess, made by putting other elements into another crystal's structure, with its cell estimated from like compounds, by learned potentials and a fit to DFT's volumes"}, "ground_state": {"method": "r²SCAN+U", "program": "dft", "energy_above_hull_meV_per_atom": 0, "magnetic_order": "ferrimagnetic"}, "notes_on_the_results": {"notes": ["Because of the f moments of Cm, none of the figures below is given as a value.", "They are fitted to E = −Σ J e·e over pairs of unit vectors, so a positive J favours parallel spins. There are 30 couplings, out to 6.7 Å, which take in those of longer bonds. Of the couplings, 13 are too small to tell from none, and taken as none. The fit has no separate term for 2 bonds within that reach, the shortest at 6.35 Å, so their couplings are either missing or taken in by others. The fit misses the energies by 0.15 meV per spin, where those energies span 6.8 meV per spin. So large a misfit could hide weak couplings that matter, so the results are rough. The spins are Ni 2.0 and Cm 7.0 μB, by the orders' net moments. Spin–orbit coupling is left out, and the functional describes the f moments of Cm badly, so what follows may be far from the truth.", "The chief couplings in meV, each with the first atom's number of such neighbours and how their spins lie: Ni–Cm −0.14 (2 at 3.15 Å, half opposed), +1.12 (2 at 3.27 Å, half opposed), +0.50 (2 at 3.80 Å, half opposed), −0.36 (2 at 6.17 Å, half opposed), −0.48 (2 at 6.35 Å, half opposed), −0.21 (2 at 6.35 Å, half opposed), −0.42 (2 at 6.48 Å, half opposed); Cm–Cm −2.06 (2 at 3.81 Å, opposed), −1.86 (1 at 3.96 Å, opposed), −1.46 (1 at 3.98 Å, opposed), −0.96 (2 at 4.09 Å, opposed), −0.16 (2 at 5.17 Å, parallel), −0.44 (1 at 6.31 Å, opposed), −0.20 (1 at 6.54 Å, opposed); Ni–Ni −0.27 (2 at 5.41 Å, parallel), +0.29 (4 at 5.54 Å, parallel), +0.28 (4 at 5.54 Å, parallel).", "All of one atom's couplings add up to: Ni +1.74, Cm +9.66 meV. In such a sum each counts as positive where it favours this order. In the model, parallel spins lie 6.6 meV per spin above this order, with the structure held.", "Cooled in UppASD, the model ends in a spiral or canted state, 0.20 meV per spin below this order. That gain is 5.4% of the cooled state's energy. In that state the Ni–Cm pairs at 3.27 Å that are opposed in this order have a mean cosine of +0.40, and the Ni–Cm pairs at 6.35 Å that are parallel in this order have a mean cosine of −0.27. The gain is under twice what the fit misses its own energies by, so it doesn't show which state is really lower.", "In a classical Monte Carlo (UppASD) the cooled state orders at 26 K, against 37 K in mean field. That state isn't the collinear order that was calculated. The Curie–Weiss temperature is −38 K for these classical spins. In a ferrimagnet the Curie–Weiss temperature describes only the susceptibility far above the transition, and says little about the transition itself.", "With the same couplings, quantum spins that all had one S would have mean-field and Curie–Weiss temperatures (S + 1)/S times as large as these classical ones. But the model's moments differ in size, and if the real spins do too, no such factor holds."]}, "run_times": {"this_property": ["r²SCAN+U single point, 4 runs (20 atoms, 36 k-points, spin-polarised): 85 s to 2.5 min each on 4 vCPUs (Intel Xeon), summing to 7.7 min.", "r²SCAN+U single point, 53 runs (spin-polarised): from 12 s (20 atoms, 36 k-points) to 2.8 min (40 atoms, 24 k-points) on 16 vCPUs, summing to 62 min.", "UppASD, classical Heisenberg Monte Carlo temperature scan with the model's ground state (6 spins and 58 couplings per cell, supercells of some thousands of spins): 46 s on 16 vCPUs (AMD EPYC).", "Together these used 17 vCPU-hours."]}}